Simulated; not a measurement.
{"formula": "Ti3Zn2Al", "space_group": "P4/mmm", "property": "Bader charges", "method": {"name": "r²SCAN, with Bader's analysis of the density", "program": "our DFT code", "known_error": "In our tests on over 100 crystals, our DFT code's and VASP's mean charges of an element differed by 0.01 e in the median, and by about 0.3 e at most, in perchlorates, where our DFT code's match a calculation with all the electrons."}, "notes": ["Sites are numbered by element in the order of the structure's list, and are given only where an element's atoms differ by 0.05 e or more.", "A Bader charge is not an oxidation state: in a salt it's usually smaller, and in an alloy it also counts how the atoms share the space.", "Our own script averages the atoms' charges, and gives any maximum of the density on a bond between two like atoms of a non-metal or metalloid to those atoms.", "Electrons between the atoms, as in an electride, count as an atom's unless the density has a maximum there.", "The remaining notes are on the crystal's structure and ground state.", "r²SCAN can give a metal moments that are too large, or that the real one lacks, and can choose the wrong order."], "caution": "The crystal's structure or ground state is in some doubt; see the notes after the results.", "structure": {"cell": {"a": 2.799, "c": 11.959}, "sites": [["Ti", "1a", 0, 0, 0], ["Ti", "2g", 0, 0, 0.3267], ["Zn", "2h", 0.5, 0.5, 0.1636], ["Al", "1d", 0.5, 0.5, 0.5]], "relaxed_in": "r²SCAN", "starting_structure": "a calculated one from the Open Quantum Materials Database"}, "values": {"mean_charges_e": {"Ti": 0.94, "Zn": -1.0, "Al": -0.81}, "charges_of_unlike_sites_e": {"Ti1": 0.99, "Ti2": 0.91}, "mean_basin_volumes_Å3": {"Ti": 12.4, "Zn": 18.5, "Al": 19.6}}, "ground_state": {"method": "r²SCAN", "program": "our DFT code", "energy_above_hull_meV_per_atom": 1, "magnetic_order": "antiferromagnetic", "kind_of_order_is_decided_in_this_method": false}, "notes_on_the_results": {"notes": ["The remaining notes are on the crystal's structure and ground state.", "The magnetic order is undecided, since the lowest states are too close to rank with confidence.", "In its magnetic order, a distortion strains the crystal by up to 0.4% and shifts atoms by up to 0.02 Å, which is averaged out in the structure that is given."]}, "run_times": {"this_property": ["Our DFT code, r²SCAN single point with Bader charges (24 atoms, 512 k-points, spin-polarised): 2.1 min on 16 vCPUs (AMD EPYC)."]}}